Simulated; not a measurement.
{"formula": "Ag5IO6", "space_group": "R-3c", "property": "relaxed structure and ground state", "method": {"name": "rVV10", "program": "VASP 6.6.1", "in_general": "The crystal is relaxed with density functional theory in VASP, a plane-wave PAW code, using rVV10, a nonlocal van der Waals functional, with spin. DFT starts from a learned potential's guess (PET-MAD or PET-OMat) where that lies near the starting structure, and from the starting structure too where the guess goes far. A few collinear magnetic orders are tried wherever a moment survives, and the relaxation keeps the starting symmetry unless such an order lowers it. All this is at 0 K, for perfectly ordered crystals, without zero-point energy, spin–orbit coupling or a Hubbard U. VASP gives the energies, forces and stresses, and our own optimiser moves the atoms and the cell, with the stress corrected for the finite cutoff."}, "structure": {"cell": {"a": 5.992, "c": 33.007}, "sites": [["Ag", "12c", 0, 0, 0.148], ["Ag", "18e", 0.2935, 0, 0.25], ["I", "6b", 0, 0, 0], ["O", "36f", 0.0542, 0.2925, 0.4663]], "relaxed_in": "rVV10", "starting_structure": "a measured one from the Crystallography Open Database", "before_relaxation": {"space_group": "R-3c", "cell": {"a": 5.937, "c": 32.147}, "sites": [["Ag", "12c", 0, 0, 0.1555], ["Ag", "18e", 0.3046, 0, 0.25], ["I", "6b", 0, 0, 0], ["O", "36f", 0.033, 0.2779, 0.4659]]}}, "values": {"volume_Å3_per_atom": 14.25, "density_g_per_cm3": 7.4, "formation_energy_eV_per_atom": -0.281, "band_gap_eV": 0.0, "magnetic_order": "none"}, "measured": ["Measured at an unlisted temperature: a = 5.937 Å and c = 32.147 Å (Kovalevskiy and Jansen, Zeitschrift für anorganische und allgemeine Chemie, 2006; COD 1509923). The relaxed volume is 4.6% larger. In the measured cell, the relaxed fractional coordinates put every atom within 0.25 Å of its measured place."], "notes_on_the_results": {"notes": ["Relaxed Ag₅IO₆: space group R-3c, 24 atoms in the primitive cell, 14.25 Å³ per atom, 7.40 g/cm³", "Neighbours: Ag1 has 6 O (3 at 2.50 and 3 at 2.66 Å) and 3 Ag at 3.01 Å. Ag2 has 6 O (2 at 2.22, 2 at 2.81 and 2 at 2.85 Å, the nearest two 162° apart) and 4 Ag (2 at 3.01 and 2 at 3.05 Å). I has 6 O at 1.96 Å [IO₆ octahedron]. O has 1 I at 1.96 Å and 5 Ag (1 at 2.22 and 4 at 2.50 to 2.85 Å).", "DFT ends in this structure both from the starting structure and from a learned potential's guess.", "Formation energy: −0.281 eV per atom, from fcc Ag (space group Fm-3m), solid I₂ (space group Cmce) and O₂ molecules.", "Magnetism: no moments. No lower state came from starting with parallel or opposed spins.", "Band gap (rVV10): none, or under 0.05 eV, as the valence and conduction bands touch or nearly do. They are at most 0.01 eV apart, and the search goes no further. The density of states at the Fermi level, averaged over about 0.1 eV, is 0.07 per eV per atom."]}, "run_times": {"this_calculation": ["VASP, rVV10 single point, 11 runs: from 62 s (24 atoms, 49 k-points, light settings) to 7.5 min (48 atoms, 25 k-points, spin-polarised, light settings) on 32 vCPUs, summing to 29 min.", "The learned potential PET-OMat, finite-difference Hessian to precondition DFT's relaxation, 2 runs (24 atoms): 8 to 9 s each on 4 vCPUs.", "VASP, rVV10 relaxation, 2 runs (24 atoms): 8.7 min (64 k-points, 5 steps) and 9.6 min (32 k-points, 7 steps) on 32 vCPUs (AMD EPYC).", "VASP, rVV10 single point with band energies (24 atoms, 196 k-points, bands at 198 k-points): 13 min on 32 vCPUs (Intel Xeon).", "Together these used 32 vCPU-hours."]}}